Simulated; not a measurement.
{"formula": "CuCdAlTe3", "space_group": "Cm", "property": "point defect", "of": {"defect": "Cu on Al's site"}, "method": {"name": "r²SCAN+rVV10 supercell at one k-point, searched from several starting structures in PBEsol, corrected for its size, and set against HSE06's band edges", "program": "VASP 6.6.1, with our DFT code for the band edges and the permittivity, and pydefect 0.10.1 for the correction", "known_error": "This sort of defect wasn't checked systematically, but donors' levels deeper than 0.1 eV were 0.4 eV from measured ones on average, and anion vacancies' 0.6 eV; formation energies were 0.5 eV off for Schottky and Frenkel pairs, nearly all in halides, and a like calculation of neutral oxygen vacancies was 0.8 eV off."}, "notes": ["Charges from 0 to −4 were calculated, in a supercell of 48 atoms whose images lie 10.7 Å apart. There, at one mean-value k-point, away from Γ, VASP relaxed 16 defect structures with PBEsol, and then, with r²SCAN+rVV10, the best at each charge that the defect held. A relaxation stops, often at its first step in the second functional, once it is predicted to gain under 4 meV more in the first or 8 meV in the second, and that gain is counted. One that runs out of steps may have up to 50 meV left. The size correction (after Kumagai and Oba) uses a static permittivity of 10.5 to 10.7 by axis.", "Only the nearest neighbours are listed, so longer bonds may be left out.", "The remaining notes are on the crystal's structure and ground state.", "r²SCAN+rVV10 puts Cu's and Ag's filled d levels too high, so such a compound's gap is typically 0.6 to 1.1 eV too narrow, and can close."], "caution": "Some of these results are doubtful; see the notes after them.", "structure": {"cell": {"a": 14.451, "b": 4.342, "c": 6.21, "beta": 115.33}, "sites": [["Cu", "2a", 0, 0, 0], ["Cd", "2a", 0.3326, 0, 0.3168], ["Al", "2a", 0.6598, 0, 0.6341], ["Te", "2a", 0.1513, 0, 0.8802], ["Te", "2a", 0.5046, 0, 0.2199], ["Te", "2a", 0.8347, 0, 0.606]], "relaxed_in": "r²SCAN+rVV10", "starting_structure": "a calculated one, made by putting other elements into a structure from the Materials Project or the Crystallography Open Database and relaxing it with the learned potential PET-OMat"}, "values": {"stable_charges": null, "transition_levels": null, "formation_energy_with_fermi_level_at_valence_band_top_eV": null, "formation_energy_with_fermi_level_in_mid_gap_eV": null}, "ground_state": {"method": "r²SCAN+rVV10", "program": "our DFT code", "energy_above_hull_meV_per_atom": 16, "magnetic_order": "none"}, "notes_on_the_results": {"notes": ["The band edges are HSE06's, by our DFT code, 1.5 eV apart. Aligned by the mean electrostatic potential, HSE06's valence-band top lies 0.43 eV below r²SCAN+rVV10's, and its conduction-band bottom 0.10 eV above r²SCAN+rVV10's, whose gap is 0.98 eV with the supercell's settings. These values leave out spin–orbit coupling, which narrows the ground state's gap by 0.10 eV. Unless it is said below, a deep level stays put while those edges move, so its depth changes by that edge's shift.", "The defect's levels aren't settled, since at a charge of −4 the whole cell rearranged. Started from the same rearrangement, the perfect supercell gains nothing that matters in PBEsol, so the rearrangement is the defect's own, and reaches too far for this cell.", "The study goes on without counting those runs of the defect, so none of the numbers below is settled. As the Fermi level rises through the gap, the defect's charge goes from 0 to −1, then −2. (0/−1) lies 0.17 eV above the valence-band top and 1.35 eV below the conduction-band bottom. (−1/−2) lies 0.68 eV above the valence-band top and 0.83 eV below the conduction-band bottom.", "At a charge of −2, it has 4 Te at 2.53 to 2.60 Å, where Al had 4 Te at 2.59 to 2.69 Å. At a charge of −1, with one unpaired electron and 37% of the atoms' spin on one Cu and one Te, it has 4 Te at 2.54 to 2.62 Å, where Al had 4 Te at 2.59 to 2.69 Å. At a charge of 0, it has 4 Te at 2.51 to 2.60 Å, where Al had 4 Te at 2.59 to 2.69 Å.", "Formation energy, not settled: −0.02 eV with the Fermi level in mid-gap (0.65 eV at the valence-band top and −1.53 eV at the conduction-band bottom), under the conditions of growth that favour the defect most, with chemical potentials, counted from the elements at 0 K, of −0.13 eV for Cu and −1.45 eV for Al, in equilibrium with solid CuAlTe₂ from the Materials Project and solid CuTe from the Materials Project. Under the conditions that favour it least, it costs 0.39 eV more. Where the energy is below zero, the defect would form until it had moved the Fermi level. These energies put the crystal 16 meV per atom above its competing phases of other formulas, which is within the functional's error, so it is taken as level with them, which narrows the chemical potentials' range or fixes them.", "At a charge of −1 the defect can capture an electron from the conduction-band bottom, which frees 0.83 eV. Its luminescence isn't settled, since its levels aren't, so these numbers are only for information. The atoms then move, by 2.3 amu^½ Å in mass-weighted distance, and give 0.08 eV to phonons, so the emission peaks at 0.75 eV. Of that relaxation, 0.04 eV is the correction for the cell's size, mostly for the ions' polarisation beyond it. The motion and its forces are only those within the cell. They relax too little within the cell for the phonons' energy to be told from noise, but by a classical estimate the band is 0.15 eV wide at half its height at 300 K. As it came, that energy is 17 meV, for a Huang–Rhys factor of 4.9, which is only for information. The two states' parabolas cross 1.7 eV up, which is the classical barrier to capture without light. Any error in HSE06's gap passes into these energies.", "At a charge of −4 at least one starting structure didn't settle, or rearranged the whole cell, and is left out. Where Cu has a partly filled d or f shell, its levels are less sure, since r²SCAN misplaces such a shell. No run was made at a positive charge, since the search stops where PBEsol shows no level of the defect's own for more holes, so such a state isn't ruled out. (0/−1) lies inside r²SCAN+rVV10's own valence band, and is in the gap only if it really stays put while that edge moves to HSE06's.", "These further numbers aren't settled. Another state at a charge of −4 isn't counted, since the whole cell rearranged. If it is counted, then by r²SCAN+rVV10's own states, at 0, −1, −2, −3 and −4, the uncounted state at a charge of −4 misses being stable by 1.06 eV."]}, "run_times": {"this_property": ["Our DFT code, r²SCAN single point, 2 runs (6 atoms): 11 s (48 k-points) and 22 s (243 k-points) on 4 vCPUs (AMD EPYC).", "Our DFT code, r²SCAN single point with band energies, 3 runs (6 atoms): from 10 s (48 k-points, bands at 5 k-points) to 23 s (48 k-points, bands at 110 k-points) on 4 vCPUs (AMD EPYC), summing to 46 s.", "Our DFT code, HSE06 single point with band energies (6 atoms, 72 k-points, bands at 1 k-point): 59 s on 16 vCPUs (AMD EPYC).", "Our DFT code, r²SCAN DFPT Γ-point phonons, permittivity and Born charges with their ground state (6 atoms, 135 k-points, further k-points of its own for the field's response): 52 s on 16 vCPUs (AMD EPYC).", "pydefect, finite-size charge corrections, 27 runs: 2 to 4 s each on 4 vCPUs, summing to 64 s.", "Its runs, timed or not, include those on the perfect crystal, and any on an element, but not those behind its hull of competing phases."]}}